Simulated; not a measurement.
{"formula": "Ba10Bi3Sb3", "space_group": "P-62m", "property": "orbital make-up of the electronic states", "method": {"name": "r²SCAN+rVV10, with Löwdin's projections of the states", "program": "our DFT code", "known_error": "In our tests on 61 crystals, our DFT code and VASP agreed within 0.05 eV on a centre and 1 point on a share nine times in ten, but another choice of orbitals often changes a share by 10 to 60% of itself, and typically moves a centre by 0.1 eV, or by 0.3 for an early metal's d and 0.7 for a metal's p."}, "notes": ["Our DFT code projects the states on free atoms' orbitals, made orthogonal by Löwdin's method, and our own script averages over energy, so counts and shares are approximate.", "A shell's centre is the mean energy of the middle 80% of its filled states, over all its element's atoms, and its marks are the means around their 10% and 90% points. Its count includes its share of the bonds, so a formally empty shell has one too.", "Energies are from the valence-band top, and states are counted down to −17 eV. A shell may have gaps between its marks, so its centre is a mean and needn't be a level. Weight in a distant band can pull a mark far out, and the centre too.", "The shares of the highest filled and the lowest empty state are means over any states that are degenerate with them. Those within 0.3 eV can differ, since a flatter band nearby can outweigh that state.", "The rest of the states lies in shells that aren't named, such as most elements' outer s, or in no orbital, as between the atoms. Most metals' empty p shells aren't projected on, so their neighbours' counts and shares take in part of that weight.", "The empty d shell of Ba is projected on for the shares, and not for the counts.", "The d shell of Ba is wide enough to take in part of the neighbours' states, so its weight in the filled states can be too high.", "These states are calculated without spin–orbit coupling, which would split Ba 5p, Bi 6p and Sb 5p.", "The remaining notes are on the crystal's structure and ground state.", "Without spin–orbit coupling, the gap in r²SCAN+rVV10 of a compound of Pb, Bi or Po can be far wider than the real one, as it is in PbTe and Bi₂Te₃.", "r²SCAN+rVV10 can choose the wrong magnetic order, or give one to a crystal that really has none."], "caution": "The crystal's structure or ground state is in some doubt; see the notes after the results.", "structure": {"cell": {"a": 10.123, "c": 7.8}, "sites": [["Ba", "3f", 0.2557, 0, 0], ["Ba", "3g", 0.7446, 0, 0.5], ["Ba", "4h", "1/3", "2/3", 0.2532], ["Bi", "3f", 0.6092, 0, 0], ["Sb", "3g", 0.3906, 0, 0.5]], "relaxed_in": "r²SCAN+rVV10", "starting_structure": "a calculated one from the Alexandria database"}, "values": {"filled_shells": {"Ba 5p": {"electrons_per_atom": 6.0, "centre_eV": -14.18, "lower_mark_eV": -14.5, "upper_mark_eV": -14.0}, "Bi 6s": {"electrons_per_atom": 1.8, "centre_eV": -10.06, "lower_mark_eV": -10.5, "upper_mark_eV": -10.0}, "Bi 6p": {"electrons_per_atom": 4.9, "centre_eV": -1.58, "lower_mark_eV": -2.4, "upper_mark_eV": -0.9}, "Sb 5s": {"electrons_per_atom": 1.8, "centre_eV": -8.44, "lower_mark_eV": -8.6, "upper_mark_eV": -8.3}, "Sb 5p": {"electrons_per_atom": 4.9, "centre_eV": -1.66, "lower_mark_eV": -2.4, "upper_mark_eV": -1.0}}, "shares_within_0.3_eV_of_the_valence_band_top_percent": {"Ba 5d": 62, "Bi 6p": 9, "Sb 5p": 9, "the rest": 20}, "shares_within_0.3_eV_of_the_conduction_band_bottom_percent": {"Ba 5d": 79, "Bi 6p": 3, "Sb 5p": 3, "the rest": 14}, "shares_of_the_highest_filled_state_percent": {"Ba 5d": 73, "Bi 6p": 6, "Sb 5p": 6, "the rest": 16}, "shares_of_the_lowest_empty_state_percent": {"Ba 5d": 85, "Bi 6p": 2, "Sb 5p": 1, "Bi 6s": 1, "Sb 5s": 1, "the rest": 10}}, "ground_state": {"method": "r²SCAN+rVV10", "program": "our DFT code", "energy_above_hull_meV_per_atom": 0, "magnetic_order": "antiferromagnetic"}, "notes_on_the_results": {"notes": ["The highest energy at which Ba 5p holds most of the states is −13.88 eV, and the next band begins 3.60 eV above that.", "The remaining notes are on the crystal's structure and ground state.", "Each spin is spread over several atoms or lies between them. The spin density's absolute value adds up to 1.76 μB per formula unit, and the moments within atomic spheres, without their signs, to 0.19. The state that counts as parallel spins has a net moment of 2.00 μB per formula unit.", "The ground state's band edges weren't searched for again with spin–orbit coupling, so its gap with that may be too wide."]}, "run_times": {"this_property": ["Our DFT code, r²SCAN+rVV10 single point with density of states, 2 runs (32 atoms, 4×4×4 k-mesh, 7×7×7 k-mesh for the density of states, spin-polarised): 17 to 20 min each on 16 vCPUs (Intel Xeon).", "Of these, the runs added for the analysis of the shells (methods run: r²SCAN+rVV10) used 5.4 vCPU-hours.", "Of these, the runs added for the analysis of the band edges (methods run: r²SCAN+rVV10) used 4.6 vCPU-hours.", "A calculation may also rest on runs that weren't added for it."]}}